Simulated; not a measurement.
{"formula": "Tl5Ce2F12", "space_group": "C2/m", "property": "magnetic ground state among collinear orders", "method": {"name": "r²SCAN+U (U = 1 eV on Ce)", "program": "dft", "known_error": "On oxides and halides of Ce and uranium we have tested it on only two measured magnets, which are too few to give its error."}, "notes": ["The moments are spins alone, and a site's is that within a sphere whose radius is about 0.4 of its atom's shortest bond.", "The values with spin–orbit coupling rest on a further run, with no atom moved and the spins started along c. All the others leave it out.", "The polarisation is averaged over about 0.1 eV.", "The electrons with a U may settle in several states, and this is the lowest that a search found in this cell. The moment on Ce is the spin alone, without the orbital moment, which opposes the spin and is usually larger."], "caution": "Some of these results are doubtful; see the notes after them.", "values": {"magnetic_order": "ferromagnetic", "kind_of_order_is_decided_in_this_method": false, "net_moment_μB_per_formula_unit": 1.0, "magnetisation_T": 0.031, "site_moments_μB": {"Ce": 0.49}, "spin_polarisation_at_fermi_level_percent": 100, "whole_band_gap_of_the_insulating_spin_eV": 3.39, "with_spin_orbit": {"sizes_of_spin_moments_μB": {"Ce": 0.47}, "net_spin_moment_μB_per_formula_unit": 0.97}, "without_it_on_the_same_k_points": {"sizes_of_spin_moments_μB": {"Ce": 0.49}, "net_spin_moment_μB_per_formula_unit": 1.0}, "list_of_orders": [{"order": "spins opposed in none of the Ce–Ce pairs at 4.02 Å, none at 4.16 Å, none at 6.66 Å and all at 6.93 Å", "energy_meV_per_magnetic_atom": 0.0}, {"order": "spins opposed in none of the Ce–Ce pairs at 4.02 Å, none at 4.16 Å, all at 6.66 Å and all at 6.93 Å", "energy_meV_per_magnetic_atom": 0.0}, {"order": "parallel spins", "energy_meV_per_magnetic_atom": 0}, {"order": "spins opposed in none of the Ce–Ce pairs at 4.02 Å, none at 4.16 Å, all at 6.66 Å and none at 6.93 Å", "energy_meV_per_magnetic_atom": 0.0}, {"order": "spins opposed in all of the Ce–Ce pairs at 4.02 Å, none at 4.16 Å, none at 6.66 Å and half at 6.93 Å", "energy_meV_per_magnetic_atom": 3.5}]}, "structure": {"cell": {"a": 13.862, "b": 8.173, "c": 6.658, "beta": 93.23}, "sites": [["Tl", "2a", 0, 0, 0], ["Tl", "4i", 0.2393, 0, 0.4595], ["Tl", "4i", 0.3337, 0, 0.962], ["Ce", "4h", 0, 0.2543, 0.5], ["F", "4i", 0.0686, 0, 0.6299], ["F", "4i", 0.4465, 0, 0.6517], ["F", "8j", 0.1125, 0.1933, 0.2738], ["F", "8j", 0.1199, 0.3103, 0.7338]], "relaxed_in": "r²SCAN+U (U = 1 eV on Ce)", "starting_structure": "a calculated one from the Alexandria database"}, "ground_state": {"method": "r²SCAN+U", "program": "dft", "energy_above_hull_meV_per_atom": 26}, "notes_on_the_results": {"notes": ["By their coarse meshes of k-points, the list's energies can be several meV off.", "The magnetic order is undecided, since the lowest states are too close to rank with confidence. One of them has opposed spins and no net moment, and the values are for another.", "This is the lowest state found from 13 collinear starts. The list's distances and energies, per Ce, are from rougher runs with fewer k-points, on the structure relaxed from parallel spins. With the full k-points, and relaxed only where that promised a gain, the best other state lies within 0.1 meV per Ce of it. The list leaves out further states, from +3.4 up.", "It is a half-metal, with its gap in the minority spin.", "The crystal comes out as a metal with its U, which suits insulators: a U favours moments, and an order of charges or orbitals that would open a gap can be missed."]}}